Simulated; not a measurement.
{"formula": "La4Bi2SbN2", "space_group": "C2/m", "property": "plasma frequency and Fermi velocity", "method": {"name": "r²SCAN+rVV10", "program": "The DFT code and BoltzTraP2 26.3.1", "known_error": "In our tests on 28 metals, its plasma frequencies missed the measured ones by 13% in the median and were mostly too high, most of all in the magnets Fe and FeSn, at 1.7 and 2.6 times the measured."}, "notes": ["BoltzTraP2 interpolated the bands from 574 irreducible k-points. The sums over the Fermi surface are at 300 K, without spin–orbit coupling. The plasma frequency is Drude's, unscreened. All electrons are taken to have one mean free path λ, which isn't calculated. Correlations that make electrons heavier are left out."], "caution": "Some of these results are doubtful; see the notes after them.", "structure": {"cell": {"a": 18.046, "b": 4.142, "c": 7.571, "beta": 113.72}, "sites": [["La", "4i", 0.2221, 0, 0.2787], ["La", "4i", 0.4437, 0, 0.6426], ["Bi", "4i", 0.121, 0, 0.7718], ["Sb", "2a", 0, 0, 0], ["N", "4i", 0.3175, 0, 0.6155]], "relaxed_in": "r²SCAN+rVV10", "starting_structure": "a calculated one from the Alexandria database"}, "values": {"plasma_frequency_eV": 2.32, "rms_fermi_velocity_1e5_m_per_s": 6.48, "resistivity_times_mean_free_path_1e-16_ohm_m2": 59.6, "lowest_plasma_frequency_eV": 0.24, "highest_plasma_frequency_eV": 3.96, "resistivity_times_mean_free_path_along_best_axis_1e-16_ohm_m2": 20.5, "resistivity_times_mean_free_path_along_worst_axis_1e-16_ohm_m2": null}, "ground_state": {"method": "r²SCAN+rVV10", "program": "dft", "energy_above_hull_meV_per_atom": 69, "magnetic_order": "none"}, "notes_on_the_results": {"notes": ["The plasma frequency is 3.96 eV along b, 0.66 at 20° from [10−1] and 0.24 at 27° from [101], with a root mean square of 2.32. On their own k-mesh, these sums have 0.14 states per eV and atom at the Fermi level.", "The resistivity times λ is 20.5 × 10⁻¹⁶ Ω m² along b, 705 at 20° from [10−1] and 5400 at 27° from [101], with a harmonic mean of 59.6. A product of over 999 isn't given as a value, since it is only rough, and the k-mesh's noise can make it far too low.", "Its free electrons move almost only along one direction. Such a metal often opens a gap by a Peierls distortion, which needs a larger cell or less symmetry than the relaxation allows.", "The remaining notes are on the crystal's structure and ground state.", "Spin–orbit coupling takes the ground state's density of states at the Fermi level from 0.14 to 0.18 per eV per atom."]}, "run_times": {"this_property": ["r²SCAN+rVV10 single point with band energies, 5 runs (9 atoms, 200 k-points): from 15 s (bands at 85 k-points) to 24 s (bands at 574 k-points) on 16 vCPUs (AMD EPYC), summing to 1.7 min.", "BoltzTraP2, band interpolation and Boltzmann transport, 3 runs (9 atoms, 3 bands): from 2 s (85 irreducible k-points) to 4 s (574 irreducible k-points) on 4 vCPUs (AMD EPYC), summing to 8 s.", "Together these used 27 vCPU-minutes."]}}